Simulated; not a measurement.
{"formula": "Mn3AgN", "space_group": "Pm-3m", "property": "surface energy and work function", "of": {"face": "(1 1 0)", "termination": "half a plane of MnAgN, with 2 Mn at 1.42 Å beneath it as cut"}, "method": {"name": "r²SCAN on a slab", "program": "dft", "known_error": "In our r²SCAN tests on four faces of Fe and Ni, work functions were 0.25 to 1.0 eV too low, and Fe's mean surface energy matched measurement; other magnets' are untested."}, "notes": ["The slab was started in the crystal's magnetic order, and no other was tried at the face.", "The surface stress is rough: in our test on one face of a metal, it went from 0.8 to 1.9 N/m with the mesh and the thickness.", "The moments are sizes, for each element's outermost atoms, however deep those lie. Each is within a sphere whose radius is about 0.4 of its atom's shortest bond, so a change in that bond at the face changes the value by that alone.", "The cut leaves half of one plane on each side, and a face that ends in a whole plane can have very different values.", "The cut breaks 30.6 Mn–Ag (2.85 Å), 26.2 Mn–Mn (2.85 Å) and 8.7 Mn–N (2.01 Å) bonds per nm², for the two new faces together.", "The slab is bare and stoichiometric. A learned potential (PET-OMat) chose its cut and starting positions, from which r²SCAN relaxed it. A reconstruction may have been missed, and no other thickness was tried.", "The remaining notes are on the crystal's structure and ground state.", "r²SCAN can give a metal moments that are too large, or that the real one lacks, and can choose the wrong order.", "r²SCAN's large moments on Mn made several metals' volumes over 5% too large in our tests."], "structure": {"cell": {"a": 4.024}, "sites": [["Mn", "3c", 0, 0.5, 0.5], ["Ag", "1a", 0, 0, 0], ["N", "1b", 0.5, 0.5, 0.5]], "relaxed_in": "r²SCAN", "starting_structure": "a measured one from the Crystallography Open Database", "slab": {"atoms": 40, "thickness_A": 11.4, "surface_cell": {"a": 4.02, "b": 11.38, "gamma": 90.0}}}, "values": {"surface_energy_J_per_m2": 1.76, "work_function_eV": 3.76, "tensile_surface_stress_averaged_over_directions_N_per_m": 0.7, "outer_atoms_move_out_from_slab_middle_A": {"Mn": 0.07, "N": -0.06, "Ag": -0.14}, "moment_within_spheres_of_topmost_atoms_μB": {"Mn": 3.69}, "their_moment_within_spheres_in_the_crystal_μB": {"Mn": 3.3}}, "ground_state": {"method": "r²SCAN", "program": "dft", "energy_above_hull_meV_per_atom": 0, "magnetic_order": "ferromagnetic"}, "notes_on_the_results": {"notes": ["Another cut of this face gives 1.75 J/m², as the mean of its two sides."]}, "run_times": {"this_property": ["The learned potential PET-OMat, first guess at the structure, which DFT may not use (5 atoms): 6 s on 4 vCPUs (Intel Xeon).", "The learned potential PET-OMat, screening and relaxations of candidate slabs, 3 runs (at most 96 atoms): from 22 s (1 face) to 1.9 min (7 faces) on 16 vCPUs, summing to 2.7 min.", "r²SCAN relaxation in a fixed cell, 5 runs (spin-polarised, cell with vacuum): from 37 s (15 atoms, 81 k-points, 5 steps) to 2.6 min (40 atoms, 36 k-points, 5 steps) on 16 vCPUs (Intel Xeon), summing to 8.0 min.", "r²SCAN single point, 7 runs (spin-polarised): from 27 s (15 atoms, 196 k-points, cell with vacuum) to 3.6 min (50 atoms, 60 k-points, cell with vacuum) on 16 vCPUs, summing to 11 min.", "r²SCAN single point, 3 runs (5 atoms, spin-polarised): from 57 s (3,332 k-points) to 90 s (3,220 k-points) on 4 vCPUs (Intel Xeon), summing to 3.8 min.", "Together these used 6.1 vCPU-hours.", "These runs were for 5 cuts of its faces together."]}}